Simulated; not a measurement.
{"formula": "NaCa2IO6", "space_group": "P2_1/c", "property": "point defect", "of": {"defect": "Cl on O's site", "site": ["O", "4e", 0.2636, 0.7333, 0.4276]}, "method": {"name": "HSE06 supercell at one k-point, with the atoms held where r²SCAN left them after a search in PBEsol, and corrected for its size", "program": "VASP 6.6.1, with our DFT code for the band gap and the permittivities, and pydefect 0.10.1 for the correction"}, "notes": ["Charges from +1 to −1 were calculated, in a supercell of 80 atoms whose images lie 11.0 Å apart. There, at one mean-value k-point, away from Γ, VASP relaxed twelve defect structures with PBEsol, and then, with r²SCAN, the best at each charge that the defect held. A relaxation stops, often at its first step in the second functional, once it is predicted to gain under 4 meV more in the first or 8 meV in the second, and that gain is counted. One that runs out of steps may have up to 50 meV left. The size correction (after Kumagai and Oba) uses a static permittivity of 8.8 to 12.4 by axis. Of three sites it is on the one that is lowest at a charge of +1, by 0.18 and 0.30 eV in PBEsol. Its other charges were started only there, and on another site its levels may differ.", "VASP then ran HSE06 on three of the defect's structures and on the perfect cell, with the atoms held. Those are the states that were stable in r²SCAN or might become so, and the hybrid hasn't tested any other charge. The valence-band top is the perfect cell's highest level, moved by r²SCAN's step from its k-point to the true top, and the gap of 4.9 eV is HSE06's by our DFT code. These values leave out spin–orbit coupling, which hardly changes the ground state's gap.", "Only the nearest neighbours are listed, so longer bonds may be left out.", "The remaining notes are on the crystal's structure and ground state.", "The gap in r²SCAN is typically 20 to 30% too narrow, by our tests."], "caution": "Some of these results are doubtful; see the notes after them.", "values": {"host_band_gap_eV": 4.89, "stable_charges": [1, 0, -1], "transition_levels": [{"charges": "+1/0", "above_valence_band_eV": 3.24, "below_conduction_band_eV": 1.65}, {"charges": "0/-1", "above_valence_band_eV": 3.63, "below_conduction_band_eV": 1.26}]}, "structure": {"cell": {"a": 5.517, "b": 5.797, "c": 9.566, "beta": 124.07}, "sites": [["Na", "2a", 0, 0, 0], ["Ca", "4e", 0.2246, 0.0593, 0.7436], ["I", "2d", 0.5, 0, 0.5], ["O", "4e", 0.1769, 0.1749, 0.4543], ["O", "4e", 0.2636, 0.7333, 0.4276], ["O", "4e", 0.3933, 0.0565, 0.2789]], "relaxed_in": "r²SCAN", "starting_structure": "a calculated one from the Materials Project"}, "ground_state": {"method": "r²SCAN", "program": "our DFT code", "energy_above_hull_meV_per_atom": 0, "magnetic_order": "none"}, "notes_on_the_results": {"notes": ["As the Fermi level rises through the gap, the defect's charge goes from +1 to 0, then −1. (+1/0) lies 3.24 eV above the valence-band top and 1.65 eV below the conduction-band bottom. (0/−1) lies 3.63 eV above the valence-band top and 1.26 eV below the conduction-band bottom.", "Counting from the valence-band top, the study from r²SCAN's energies, in the same gap, has (+1/0) at 3.17 eV; (0/−1) at 3.63 eV.", "At a charge of +1, it has 1 Na at 2.45 Å, 1 I at 2.48 Å, 3 Ca at 2.60 to 2.89 Å and 3 O at 2.85 to 2.94 Å, where O had 1 I at 1.89 Å, 1 Na at 2.36 Å, 3 Ca at 2.37 to 2.99 Å and 3 O at 2.64 to 2.68 Å, and lies 0.3 Å off the site. At a charge of 0, with one unpaired electron and 88% of the atoms' spin on one I and four O, it has 1 Na at 2.39 Å, 3 Ca at 2.56 to 2.82 Å and 1 I at 2.67 Å, where O had 1 I at 1.89 Å, 1 Na at 2.36 Å and 3 Ca at 2.37 to 2.99 Å, and lies 0.6 Å off the site. At a charge of −1, it has 1 Na at 2.34 Å, 3 Ca at 2.54 to 2.81 Å and 1 I at 2.76 Å, where O had 1 I at 1.89 Å, 1 Na at 2.36 Å and 3 Ca at 2.37 to 2.99 Å, and lies 0.7 Å off the site.", "HSE06 often makes so wide a gap too narrow, by a few tenths of an eV or, in the widest, by over 2 eV, so levels may lie further from one edge or both than is given, and one just inside the true gap may be missed."], "on_the_method": {"known_error": "Twenty donors' levels were 0.13 eV from measured ones on average, but the eight deeper than 0.1 eV were 0.3 off and the worst 1.2."}}, "run_times": {"this_property": ["Our DFT code, r²SCAN single point (20 atoms, 36 k-points): 14 s on 4 vCPUs (Intel Xeon).", "Our DFT code, HSE06 single point with band energies (20 atoms, 24 k-points, bands at 3 k-points): 67 s on 16 vCPUs (Intel Xeon).", "Our DFT code, r²SCAN single point with band energies (20 atoms, 72 k-points, bands at 4 k-points): 19 s on 4 vCPUs (Intel Xeon).", "Our DFT code, r²SCAN DFPT Γ-point phonons, permittivity and Born charges with their ground state (20 atoms, 36 k-points, further k-points of its own for the field's response): 41 s on 16 vCPUs (AMD EPYC).", "pydefect, finite-size charge corrections, 13 runs: 2 to 3 s each on 4 vCPUs (AMD EPYC), summing to 31 s.", "Its runs, timed or not, include those on the perfect crystal, and the semilocal search for the defect's structures."]}}